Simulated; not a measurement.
{"material": "amorphous SiO₂/largely crystalline HfO₂ with an oxide layer of 75% Te and 25% La", "family": "dipole layers between amorphous silica and largely crystalline hafnia", "design": {"dopant": "Te", "codopant": "La", "share": 25}, "added_cations_1e14_per_cm2": {"La": 1.81, "Te": 5.44}, "method": "Learned potentials made this structure. NEP89 quenched the two films, and PET-MAD relaxed them, and then, with every mass set to 25 u, melted the middle of the stack at 5000 K, held it at 3200 K for 4.5 ps, cooled it to 1400 K in 9 ps and then to 100 K, and relaxed it. r²SCAN at 500 eV (PAW, Γ point, dipole correction) then relaxed it for up to 12 steps, towards 0.12 eV/Å. Atoms tagged 0 stayed where the potentials put them, and those tagged 2 moved as one body. The undoped stacks' and crystalline oxides' values were calculated beforehand in the DFT code, with the same PAW files. A threshold shift is the vacuum step of a blank, which is the same stack with a layer of HfO₂, less this stack's.", "check_against_measurements": "This method missed its check: for six elements, differences between mean shifts were 0.32 V off, where 0.25 was allowed and predicting no change gives 0.44. That supports a large change's direction, and not its size. The other quantities are unchecked. No measured shift was compared for Te.", "limits": "There is no silicon channel, gate metal or fixed charge, and the layer was put at the interface by hand. The potentials have no explicit long-range electrostatics. PET-MAD's energies favour large dipoles more than r²SCAN's do, so it probably exaggerates differences between layers. The slab's free faces can set its gap. The melt's height is fixed by an assumed volume for each oxide, which the added thickness mostly repeats.", "note": "This is one small glass. Its step scatters from glass to glass by 0.6 to 1.2 V, depending on the layer, so only the mean of many is a prediction. A state's shares are as the DFT code divides it among the atoms, and another division would give other shares.", "zero_of_the_shifts": "The blank only adds HfO₂ to HfO₂, which should shift nothing, yet its vacuum step lies 0.26 ± 0.05 V from that of the stack with no layer, for an unknown cause. So the zero of these shifts is unsure by about that much, and those from the blank were mostly more negative than the measured ones.", "threshold_shift_of_all_cells_V": {"mean": -0.716, "standard_error": 0.081, "cells": 128, "mean_from_the_stack_with_no_layer": -0.451}, "r2SCAN": {"vacuum_step_hafnia_less_silica_eV": 0.163, "slab_gap_eV": 2.476, "highest_filled_state_shares": {"O": 0.95, "Si": 0.0, "Hf": 0.05, "Te": 0.0, "La": 0.0}, "lowest_empty_state_shares": {"O": 0.44, "Si": 0.05, "Hf": 0.0, "Te": 0.49, "La": 0.02}, "threshold_shift_V": -1.578, "largest_force_left_eV_per_angstrom": 0.092, "dopants": {"La": {"effective_coordination_number": 5.18, "oxygen_bond_angstrom": 2.413, "share_of_its_oxygens_on_Si": 0.36, "share_of_its_oxygens_on_Hf": 0.64}, "Te": {"effective_coordination_number": 3.12, "oxygen_bond_angstrom": 1.911, "share_of_its_oxygens_on_Si": 0.35, "share_of_its_oxygens_on_Hf": 0.65}}, "Si_O_Si_bridges": 40, "oxygens_on_one_Si": 16, "O_O_bonds": 0}, "structure_from_the_learned_potentials": {"cell_angstrom": [10.5, 10.5, 30.0], "elements": "O O O O O Si Si O Si Si Si O Si Si O O O Si O Si Si O O Si Si Si O O O O O Si O O O O O O O O Si O O O Si O O O O O O O O Si O O O Si Si O Si Si Si O Si O Si O O O O O Hf O O O Hf O Hf O O O O O O O Hf O O O Hf Hf O O O O Hf O O O O O O Hf Hf O Hf O Hf O O Hf O O Hf Hf O O Hf O Hf O Hf O Hf O Hf O O Hf O Hf O O Hf O O O O O O O Hf Hf O O Te Te O O Te O O Te O O O O O Te O Te La La O O O", "tags": "10101100000011110010110100110001001100111010000101011100101101001011011021122222121211221221222121211111111222211122211221121112221212122121121111111111111111111111111", "positions_angstrom": [[0.223, 3.997, 12.336], [6.463, 9.793, 5.352], [5.963, 5.029, 12.612], [7.145, 3.904, 5.732], [4.612, 6.887, 11.449], [9.258, 0.826, 9.056], [5.062, 9.721, 6.19], [4.737, 3.018, 6.275], [2.286, 0.317, 6.269], [1.471, 7.931, 7.538], [6.609, 5.971, 8.625], [3.157, 4.156, 8.005], [1.181, 4.509, 13.53], [9.162, 4.244, 11.917], [1.11, 8.164, 9.175], [1.238, 2.658, 17.179], [5.326, 6.929, 8.25], [5.747, 4.28, 6.467], [2.323, 5.592, 12.937], [3.699, 2.698, 7.465], [0.232, 8.882, 10.362], [2.001, 3.283, 14.087], [3.79, 0.089, 5.633], [2.931, 1.963, 14.154], [8.681, 3.822, 6.3], [6.807, 9.943, 8.619], [9.721, 10.002, 9.842], [8.795, 4.576, 16.712], [4.597, 8.189, 6.08], [6.177, 4.528, 8.018], [0.676, 4.201, 8.644], [4.06, 2.059, 10.258], [8.748, 3.639, 7.92], [8.982, 10.395, 5.412], [1.822, 7.189, 16.174], [6.738, 5.918, 10.215], [1.889, 9.407, 6.981], [8.011, 6.479, 7.904], [9.834, 2.136, 9.812], [7.64, 0.837, 8.974], [2.197, 4.265, 9.299], [4.516, 2.015, 8.684], [1.737, 10.24, 19.546], [9.978, 0.842, 7.628], [9.97, 1.032, 6.013], [5.452, 10.163, 7.729], [8.366, 7.775, 5.589], [2.786, 3.134, 10.338], [2.732, 6.909, 7.286], [1.275, 9.575, 11.4], [0.962, 0.732, 5.405], [2.231, 0.875, 13.133], [3.373, 0.613, 10.699], [2.601, 10.344, 11.94], [9.45, 2.54, 5.653], [2.49, 1.681, 7.143], [7.129, 7.55, 12.193], [7.912, 9.303, 5.93], [8.776, 7.322, 12.399], [6.424, 9.325, 10.036], [9.066, 6.73, 6.644], [6.146, 6.288, 11.669], [4.341, 6.862, 6.94], [4.889, 5.607, 6.036], [0.643, 8.013, 16.881], [9.337, 5.275, 5.962], [9.747, 3.624, 9.162], [9.263, 7.765, 13.868], [0.046, 7.358, 6.974], [2.399, 5.686, 10.086], [9.168, 4.544, 10.33], [7.828, 9.237, 7.564], [9.473, 9.39, 23.109], [1.272, 5.613, 20.141], [10.245, 1.044, 18.41], [0.086, 0.64, 22.829], [6.805, 7.639, 24.2], [5.653, 2.39, 24.639], [4.214, 2.388, 23.119], [2.845, 9.381, 24.581], [9.16, 5.652, 20.837], [0.401, 5.89, 24.645], [7.71, 10.134, 19.068], [5.654, 5.893, 24.639], [1.608, 2.186, 20.572], [0.706, 7.744, 18.503], [6.806, 4.14, 24.205], [2.844, 5.884, 24.593], [4.018, 9.433, 20.995], [0.087, 4.138, 22.832], [9.47, 2.39, 23.111], [2.638, 3.937, 20.561], [2.808, 0.638, 22.634], [5.334, 4.138, 22.823], [2.845, 2.38, 24.598], [6.655, 3.848, 15.147], [9.472, 5.89, 23.108], [4.134, 2.57, 21.018], [0.402, 2.387, 24.649], [8.158, 1.125, 16.546], [3.148, 9.556, 17.055], [0.535, 9.584, 16.563], [6.695, 4.73, 19.451], [6.584, 0.981, 17.946], [6.722, 4.147, 17.128], [5.607, 5.781, 17.333], [6.256, 3.186, 13.367], [5.335, 7.636, 22.814], [4.216, 5.886, 23.118], [2.811, 7.626, 22.633], [8.092, 2.394, 24.577], [5.201, 6.129, 19.388], [3.448, 4.686, 15.996], [9.774, 2.306, 15.1], [1.554, 7.635, 24.218], [1.552, 4.135, 24.225], [8.061, 4.14, 22.62], [0.29, 5.264, 14.687], [3.334, 3.107, 17.17], [8.061, 0.644, 22.62], [6.802, 0.64, 24.202], [3.999, 5.769, 20.966], [0.009, 0.717, 20.39], [8.092, 9.39, 24.57], [9.703, 2.689, 17.287], [7.803, 2.68, 18.437], [3.408, 0.811, 20.345], [2.809, 4.128, 22.641], [0.402, 9.388, 24.646], [4.218, 9.386, 23.111], [9.853, 9.518, 21.02], [1.554, 0.636, 24.22], [9.236, 2.224, 21.002], [0.089, 7.64, 22.824], [1.64, 0.518, 17.546], [5.654, 9.39, 24.632], [8.093, 5.894, 24.572], [5.404, 2.612, 17.294], [8.063, 7.638, 22.617], [3.62, 7.069, 18.514], [9.904, 3.945, 19.057], [5.332, 0.64, 22.817], [8.248, 3.839, 20.366], [3.668, 6.541, 16.587], [3.487, 4.256, 18.792], [9.714, 7.212, 16.486], [2.743, 6.838, 11.558], [6.566, 9.534, 20.454], [7.122, 1.128, 13.785], [9.782, 7.842, 11.214], [9.093, 6.042, 15.152], [5.352, 2.128, 11.225], [8.11, 3.198, 12.456], [10.175, 5.907, 19.182], [2.919, 1.435, 15.703], [8.827, 5.709, 12.53], [5.836, 10.178, 16.622], [6.175, 7.85, 19.66], [3.278, 1.419, 18.417], [8.744, 0.772, 14.771], [4.459, 2.248, 13.736], [4.311, 9.72, 15.613], [5.764, 10.328, 11.888], [2.3, 7.94, 20.298], [5.446, 0.47, 19.619], [3.719, 9.292, 12.436], [4.652, 7.854, 15.426]]}, "structure_after_r2SCAN": {"cell_angstrom": [10.5, 10.5, 30.0], "elements": "O O O O O Si Si O Si Si Si O Si Si O O O Si O Si Si O O Si Si Si O O O O O Si O O O O O O O O Si O O O Si O O O O O O O O Si O O O Si Si O Si Si Si O Si O Si O O O O O Hf O O O Hf O Hf O O O O O O O Hf O O O Hf Hf O O O O Hf O O O O O O Hf Hf O Hf O Hf O O Hf O O Hf Hf O O Hf O Hf O Hf O Hf O Hf O O Hf O Hf O O Hf O O O O O O O Hf Hf O O Te Te O O Te O O Te O O O O O Te O Te La La O O O", "tags": "10101100000011110010110100110001001100111010000101011100101101001011011021122222121211221221222121211111111222211122211221121112221212122121121111111111111111111111111", "positions_angstrom": [[0.267, 4.041, 12.237], [6.463, 9.793, 5.352], [5.983, 4.975, 12.584], [7.145, 3.904, 5.732], [4.592, 6.801, 11.432], [9.246, 0.838, 9.053], [5.062, 9.721, 6.19], [4.737, 3.018, 6.275], [2.286, 0.317, 6.269], [1.471, 7.931, 7.538], [6.609, 5.971, 8.625], [3.157, 4.156, 8.005], [1.218, 4.488, 13.466], [9.189, 4.261, 11.871], [1.106, 8.173, 9.158], [1.315, 2.657, 17.063], [5.326, 6.929, 8.25], [5.747, 4.28, 6.467], [2.379, 5.57, 12.913], [3.699, 2.698, 7.465], [0.193, 8.865, 10.337], [2.035, 3.232, 13.958], [3.79, 0.089, 5.633], [2.968, 1.924, 14.08], [8.681, 3.822, 6.3], [6.807, 9.943, 8.619], [9.7, 10.008, 9.826], [8.876, 4.576, 16.588], [4.597, 8.189, 6.08], [6.177, 4.528, 8.018], [0.676, 4.201, 8.644], [4.031, 2.006, 10.243], [8.748, 3.639, 7.92], [8.982, 10.395, 5.412], [1.954, 7.231, 15.908], [6.739, 5.903, 10.206], [1.889, 9.407, 6.981], [8.011, 6.479, 7.904], [9.823, 2.146, 9.808], [7.63, 0.847, 8.95], [2.198, 4.256, 9.304], [4.516, 2.015, 8.684], [1.816, 10.205, 19.426], [9.978, 0.842, 7.628], [9.97, 1.032, 6.013], [5.452, 10.163, 7.729], [8.366, 7.775, 5.589], [2.788, 3.117, 10.33], [2.732, 6.909, 7.286], [1.219, 9.546, 11.396], [0.962, 0.732, 5.405], [2.274, 0.826, 13.072], [3.293, 0.573, 10.605], [2.578, 10.297, 11.867], [9.45, 2.54, 5.653], [2.49, 1.681, 7.143], [7.097, 7.523, 12.174], [7.912, 9.303, 5.93], [8.757, 7.317, 12.366], [6.447, 9.307, 10.026], [9.066, 6.73, 6.644], [6.136, 6.25, 11.661], [4.341, 6.862, 6.94], [4.889, 5.607, 6.036], [0.782, 7.998, 16.698], [9.337, 5.275, 5.962], [9.748, 3.634, 9.158], [9.262, 7.802, 13.8], [0.046, 7.358, 6.974], [2.403, 5.682, 10.072], [9.166, 4.584, 10.289], [7.828, 9.237, 7.564], [9.531, 9.349, 22.956], [1.325, 5.576, 19.977], [10.329, 1.017, 18.272], [0.144, 0.599, 22.676], [6.863, 7.599, 24.047], [5.712, 2.349, 24.486], [4.272, 2.347, 22.966], [2.903, 9.341, 24.429], [9.222, 5.612, 20.707], [0.459, 5.85, 24.492], [7.728, 9.984, 18.874], [5.712, 5.852, 24.486], [1.676, 2.165, 20.427], [0.883, 7.696, 18.3], [6.864, 4.1, 24.052], [2.902, 5.844, 24.44], [4.145, 9.39, 20.823], [0.145, 4.098, 22.68], [9.529, 2.35, 22.959], [2.697, 3.899, 20.436], [2.866, 0.598, 22.481], [5.392, 4.097, 22.67], [2.903, 2.34, 24.445], [6.776, 3.766, 15.045], [9.53, 5.85, 22.955], [4.204, 2.539, 20.862], [0.46, 2.347, 24.496], [8.268, 1.029, 16.392], [3.271, 9.532, 16.974], [0.644, 9.575, 16.385], [6.77, 4.663, 19.276], [6.7, 0.906, 17.802], [6.802, 4.083, 17.029], [5.671, 5.696, 17.143], [6.317, 3.123, 13.304], [5.393, 7.596, 22.661], [4.275, 5.845, 22.966], [2.869, 7.585, 22.48], [8.151, 2.353, 24.424], [5.213, 6.004, 19.202], [3.462, 4.64, 15.857], [9.832, 2.288, 14.966], [1.612, 7.595, 24.065], [1.61, 4.094, 24.072], [8.12, 4.099, 22.467], [0.31, 5.226, 14.607], [3.437, 3.08, 17.066], [8.119, 0.603, 22.467], [6.86, 0.6, 24.05], [4.039, 5.744, 20.811], [0.083, 0.663, 20.267], [8.151, 9.35, 24.417], [9.807, 2.656, 17.163], [7.896, 2.607, 18.289], [3.492, 0.776, 20.204], [2.867, 4.087, 22.488], [0.461, 9.347, 24.493], [4.276, 9.346, 22.958], [9.927, 9.466, 20.857], [1.612, 0.595, 24.068], [9.303, 2.194, 20.828], [0.148, 7.6, 22.671], [1.719, 0.491, 17.424], [5.712, 9.349, 24.479], [8.152, 5.853, 24.419], [5.489, 2.549, 17.151], [8.122, 7.597, 22.464], [3.676, 6.98, 18.308], [9.958, 3.969, 18.899], [5.39, 0.599, 22.664], [8.302, 3.799, 20.255], [3.759, 6.5, 16.388], [3.632, 4.225, 18.684], [9.848, 7.176, 16.374], [2.734, 6.827, 11.553], [6.556, 9.424, 20.262], [7.208, 1.059, 13.663], [9.73, 7.811, 11.138], [9.131, 6.01, 15.113], [5.326, 2.024, 11.207], [8.167, 3.171, 12.379], [10.214, 5.903, 19.068], [2.937, 1.388, 15.619], [8.818, 5.704, 12.501], [5.93, 10.158, 16.431], [6.156, 7.76, 19.467], [3.338, 1.408, 18.296], [8.855, 0.733, 14.632], [4.508, 2.196, 13.704], [4.382, 9.687, 15.507], [5.778, 10.251, 11.915], [2.401, 7.878, 20.137], [5.516, 0.428, 19.446], [3.684, 9.212, 12.313], [4.791, 7.849, 15.293]]}, "run_times": ["melt and quench of 2 cells with the learned potential PET-MAD, 64 runs (167 atoms): 2,096 to 5,328 s each on 4 vCPUs (AMD EPYC, Intel Xeon).", "r²SCAN relaxation, 128 runs (167 atoms): 142 to 1,165 s each on 16 vCPUs (AMD EPYC, Intel Xeon).", "HSE06 single point, 4 runs (167 atoms): 651 to 1,505 s each on 16 vCPUs (AMD EPYC, Intel Xeon)."]}